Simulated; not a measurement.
{"formula": "La3FeCu", "space_group": "C2/m", "property": "relaxed structure and formation energy", "method": {"name": "r²SCAN", "program": "dft", "known_error": "On magnetic metals in our tests, it missed measured formation enthalpies by 0.08 eV per atom and volumes by 2% on average. Its competing phases and elements may have used any of our builds. Put on one zero, their energies agreed within 0.13 meV per atom in nine of ten, but about one magnetic run in fifty ended in another state."}, "notes": ["A learned potential took the relaxation's first steps, and DFT finished it. No distortion of lower symmetry was looked for, except any that an order of spins or orbitals brings, so the crystal may be unstable against one.", "The hull is built from a list of measured and predicted phases of these elements, in the same method. Most of those were relaxed by a learned potential and then loosely by DFT, which in a few left the potential's cell as it was.", "In our tests the cohesive energies of 22 transition metals missed by 0.4 eV per atom on average, and a compound carries its elements' errors in proportion.", "The states at the Fermi level are averaged over about 0.1 eV.", "A label such as La1 counts that element's sites, in the structure's order.", "The formation energy is relative to double hcp La, ferromagnetic bcc Fe and fcc Cu.", "Our list of phases has no other structure of this formula, so none was compared.", "r²SCAN puts the magnetic metals Cr, Fe and Co too low in energy beside many of their compounds, so one that has been made can seem unstable, most of all where that element is among its competing phases. In our tests, the formation energies of CoSb, Co₂P, Zr₂Co, HfCo₂, FeGe, FeSi and Cr₃Si lay about 0.1 to 0.2 eV per atom above measured ones, but those of Pt's alloys with Cr or Fe (CrPt₃, FePt, FePt₃ and Fe₃Pt) lay about as far below.", "r²SCAN can give a metal moments that are too large, or that the real one lacks, and can choose the wrong order."], "values": {"formation_energy_eV_per_atom": 0.043, "energy_above_hull_meV_per_atom": 113, "cohesive_energy_eV_per_atom": 4.03, "band_gap_eV": 0.0, "states_at_fermi_level_per_eV_per_atom": 0.91, "unenhanced_sommerfeld_coefficient_mJ_per_K2_per_mol_of_atoms": 2.15, "density_g_per_cm3": 6.38, "volume_Å3_per_atom": 27.92, "magnetic_order": "ferromagnetic", "kind_of_order_is_decided_in_this_method": true, "net_moment_μB_per_formula_unit": 2.73, "dimensions_of_bonding": 3, "is_polar": false, "nearest_neighbours_Å": {"Fe–Fe": 2.39, "Cu–Cu": 2.69, "La–Cu": 2.93, "La–Fe": 2.95}, "neighbours": {"La1": "4 Cu (2 at 2.93 and 2 at 3.21 Å), 1 Fe at 3.68 Å and 10 La at 3.86 to 3.98 Å", "La2": "3 Fe (2 at 3.07 and 1 at 3.21 Å), 2 Cu at 3.27 Å and 9 La at 3.78 to 3.98 Å", "La3": "3 Fe (2 at 2.95 and 1 at 3.00 Å), 1 Cu at 3.07 Å and 9 La at 3.53 to 3.96 Å", "Fe": "2 Fe at 2.39 Å (110° apart) and 7 La (6 at 2.95 to 3.21 and 1 at 3.68 Å)", "Cu": "1 Cu at 2.69 Å and 7 La at 2.93 to 3.27 Å"}, "lowest_mixture_of_other_formulas": [{"formula": "La2Cu", "space_group": "Pnma", "share_of_atoms": 0.6, "formation_energy_eV_per_atom": -0.115, "structure_is_by_analogy": true}, {"formula": "Fe", "share_of_atoms": 0.2}, {"formula": "La", "share_of_atoms": 0.2}], "energy_above_that_mixture_meV_per_atom": 113}, "structure": {"cell": {"a": 16.636, "b": 3.917, "c": 8.614, "beta": 95.76}, "sites": [["La", "4i", 0.0643, 0, 0.3236], ["La", "4i", 0.2278, 0, 0.6811], ["La", "4i", 0.4025, 0, 0.0639], ["Fe", "4i", 0.2219, 0, 0.0526], ["Cu", "4i", 0.4256, 0, 0.4224]], "relaxed_in": "r²SCAN", "before_relaxation": {"source": "a calculated one from the Alexandria database", "space_group": "C2/m", "cell": {"a": 16.346, "b": 3.894, "c": 8.539, "beta": 95.53}, "sites": [["La", "4i", 0.0592, 0, 0.3167], ["La", "4i", 0.2323, 0, 0.6903], ["La", "4i", 0.4018, 0, 0.0517], ["Fe", "4i", 0.2228, 0, 0.0449], ["Cu", "4i", 0.4196, 0, 0.42]]}}, "run_times": {"relaxation_and_ground_state": ["The learned potential PET-OMat, first guess at the structure, which DFT may not use (10 atoms): 8 s on 4 vCPUs (Intel Xeon).", "r²SCAN single point, 2 runs (10 atoms): 30 s (160 k-points, light settings) and 35 s (36 k-points, spin-polarised) on 4 vCPUs (AMD EPYC).", "r²SCAN single point, 16 runs (spin-polarised): from 25 s (10 atoms, 160 k-points, light settings) to 4.5 min (40 atoms, 160 k-points) on 16 vCPUs, summing to 22 min.", "r²SCAN relaxation, 3 runs (spin-polarised): from 60 s (10 atoms, 160 k-points, 7 steps) to 3.3 min (40 atoms, 40 k-points, 8 steps) on 16 vCPUs (AMD EPYC), summing to 6.2 min.", "r²SCAN single point with band energies (10 atoms, 640 k-points, bands at 241 k-points, spin-polarised): 2.0 min on 16 vCPUs (AMD EPYC).", "Together these used 8.2 vCPU-hours."]}}